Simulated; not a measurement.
{"formula": "Ge2Te2Se", "space_group": "Cmc2_1", "property": "phonon spectrum", "method": {"name": "harmonic phonons by finite displacements in r²SCAN+rVV10", "program": "Our DFT code for the forces and phonopy 4.13 for the interpolation, with our own scripts for the force constants and sums", "known_error": "In our tests of r²SCAN, 11 of 136 crystals with a measured structure had an imaginary mode, and in 7 crystals whose lowest mode was at 20i to 73i cm⁻¹, VASP's lay within 9 cm⁻¹ of it."}, "notes": ["The force constants are from frozen waves at 12 distinct wavevectors, on a superlattice that is at least 11 Å across.", "The k-mesh stands for a supercell 42 Å across, and not the 48 or more that we aim at in a metal, to keep within our limits on one calculation's memory and time.", "The electrons are smeared by 0.15 eV, which weakens any anomaly that comes from the Fermi surface.", "The zone's boundary is listed only where a wave doubles the cell.", "In a metal an imaginary mode can depend on the functional: in our test on a compound without moments, one of about 70i cm⁻¹ in r²SCAN was a real 75 in PBEsol.", "The k-points can move a metal's low modes far: in our tests a denser mesh raised one by half in one metal, and made a large imaginary one real in another.", "The dispersion's lines are in the reciprocal axes of the conventional cell, and run from Γ up to the wave that doubles the primitive cell. A point with * is interpolated, which is least sure for the lowest branches, and can make a real mode imaginary.", "A negative frequency is an imaginary one.", "Wavevectors q are in the reciprocal axes of the conventional cell. After ≡ comes the shortest equivalent one.", "The values leave out spin–orbit coupling."], "caution": "Some of these results are doubtful; see the notes after them.", "structure": {"cell": {"a": 3.92, "b": 23.054, "c": 5.788}, "sites": [["Ge", "4a", 0, 0.1079, 0], ["Ge", "4a", 0, 0.3074, 0.0554], ["Te", "4a", 0, 0.2969, 0.5755], ["Te", "4a", 0, 0.4825, 0.4944], ["Se", "4a", 0, 0.1164, 0.568]], "relaxed_in": "r²SCAN+rVV10", "starting_structure": "a calculated one from the Alexandria database"}, "values": {"has_imaginary_modes": true, "most_imaginary_frequency_cm-1": -34, "most_imaginary_at": "q = (1, 0, 0) ≡ (0, 1, 0)", "highest_frequency_cm-1": 213, "optical_frequencies_at_gamma_cm-1": [-34, 33, 37, 46, 49, 61, 62, 68, 77, 83, 86, 86, 88, 90, 93, 112, 117, 118, 122, 125, 134, 137, 139, 171, 171, 191, 193], "frequencies_at_zone_boundary_cm-1": {"q = (1, 0, 0) ≡ (0, 1, 0)": [-34, 15, 19, 34, 34, 38, 46, 46, 49, 56, 74, 77, 81, 82, 86, 86, 87, 92, 116, 119, 120, 122, 123, 134, 136, 142, 169, 171, 190, 194], "q = (0, 0, 1/2)": [30, 30, 37, 37, 58, 58, 60, 60, 78, 78, 85, 85, 88, 88, 102, 102, 107, 107, 115, 115, 136, 136, 137, 137, 163, 163, 183, 183, 213, 213], "q = (1/2, 1/2, 0)": [35, 41, 44, 53, 63, 63, 63, 65, 68, 71, 71, 76, 91, 92, 98, 100, 101, 104, 112, 115, 124, 126, 128, 128, 141, 144, 160, 162, 184, 187], "q = (1, 0, 1/2) ≡ (0, 1, 1/2)": [35, 35, 43, 43, 55, 55, 57, 57, 75, 75, 87, 87, 89, 89, 101, 101, 112, 112, 120, 120, 136, 136, 136, 136, 164, 164, 181, 181, 212, 212], "q = (1/2, 1/2, 1/2)": [45, 45, 64, 64, 74, 74, 80, 80, 88, 88, 95, 95, 101, 101, 103, 103, 107, 107, 118, 118, 125, 125, 143, 143, 151, 151, 178, 178, 208, 208]}, "dispersion_cm-1": {"(ζ, 0, 0)": {"ζ = 0": [-34, 0, 0, 0, 33, 37, 46, 49, 61, 62, 68, 77, 83, 86, 86, 88, 90, 93, 112, 117, 118, 122, 125, 134, 137, 139, 171, 171, 191, 193], "ζ = 1/2*": [34, 43, 44, 53, 63, 63, 64, 64, 69, 70, 73, 75, 89, 95, 97, 97, 103, 104, 112, 116, 121, 126, 128, 129, 142, 144, 159, 163, 184, 187], "ζ = 1": [-34, 15, 19, 34, 34, 38, 46, 46, 49, 56, 74, 77, 81, 82, 86, 86, 87, 92, 116, 119, 120, 122, 123, 134, 136, 142, 169, 171, 190, 194]}, "(0, ζ, 0)": {"ζ = 0": [-34, 0, 0, 0, 33, 37, 46, 49, 61, 62, 68, 77, 83, 86, 86, 88, 90, 93, 112, 117, 118, 122, 125, 134, 137, 139, 171, 171, 191, 193], "ζ = 1/2*": [-34, 7, 14, 23, 33, 36, 45, 48, 58, 59, 69, 77, 82, 84, 87, 87, 89, 90, 112, 119, 119, 122, 124, 135, 137, 140, 169, 171, 190, 193], "ζ = 1": [-34, 15, 19, 34, 34, 38, 46, 46, 49, 56, 74, 77, 81, 82, 86, 86, 87, 92, 116, 119, 120, 122, 123, 134, 136, 142, 169, 171, 190, 194]}, "(0, 0, ζ)": {"ζ = 0": [-34, 0, 0, 0, 33, 37, 46, 49, 61, 62, 68, 77, 83, 86, 86, 88, 90, 93, 112, 117, 118, 122, 125, 134, 137, 139, 171, 171, 191, 193], "ζ = 1/4*": [17, 18, 36, 46, 47, 51, 55, 61, 63, 66, 75, 83, 88, 89, 91, 92, 95, 100, 113, 116, 128, 128, 130, 139, 148, 151, 176, 176, 202, 203], "ζ = 1/2": [30, 30, 37, 37, 58, 58, 60, 60, 78, 78, 85, 85, 88, 88, 102, 102, 107, 107, 115, 115, 136, 136, 137, 137, 163, 163, 183, 183, 213, 213]}}, "density_of_states": {"bin_width_cm-1": 20, "percent_of_modes": [1, 5, 11, 17, 18, 14, 12, 8, 6, 4, 3], "percent_imaginary": 0.3}, "mean_frequency_cm-1": null, "zero_point_energy_meV_per_atom": null, "vibrational_entropy_J_per_K_mol_atoms": null, "isochoric_heat_capacity_J_per_K_mol_atoms": null}, "ground_state": {"method": "r²SCAN+rVV10", "program": "our DFT code", "energy_above_hull_meV_per_atom": 79, "magnetic_order": "none"}, "notes_on_the_results": {"notes": ["The imaginary modes weren't calculated again with more k-points, although too few can make one where the bands are steep.", "There are imaginary modes at 3 of the 12 wavevectors that were calculated. The lowest calculated mode is 34i cm⁻¹ at the zone-boundary point q = (1, 0, 0) ≡ (0, 1, 0). It has 65% of its kinetic energy on Te, 22% on Ge and 12% on Se, and moves the atoms mostly along c. Te moves furthest. So the crystal, as calculated, would distort at 0 K, unless zero-point motion prevents it. Heat can make such a structure stable, which harmonic phonons can't show.", "The sums over the modes don't count as values, since they need every mode to be real. With every imaginary mode, which is 0.3% of all, taken as a real one of the same size, the sums over the zone give a mean frequency of 103 cm⁻¹, a zero-point energy of 19.2 meV per atom, and at 298 K an entropy of 45.4 and a heat capacity of 24.3 J/(K·mol of atoms)."]}, "run_times": {"this_property": ["Our DFT code, r²SCAN+rVV10 single point, 151 runs: from 14 s (10 atoms, 288 k-points) to 8.9 min (60 atoms, 48 k-points) on 16 vCPUs, summing to 6.5 h.", "phonopy, phonon spectrum and thermal properties from given force constants (10 atoms): 2 s on 4 vCPUs (AMD EPYC).", "phonopy, phonon density of states from given force constants (10 atoms): 2 s on 4 vCPUs (AMD EPYC).", "phonopy, phonon dispersion from given force constants (10 atoms): 2 s on 4 vCPUs (AMD EPYC).", "Together these used 104 vCPU-hours."]}}